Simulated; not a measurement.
{"formula": "NbO2", "space_group": "I4_1/a", "property": "relaxed structure and ground state", "method": {"name": "B3LYP", "program": "dft", "in_general": "The crystal is relaxed with density functional theory in a plane-wave PAW code, using B3LYP, a hybrid functional that was fitted to molecules, with a fifth of exact exchange, with spin. DFT starts from a learned potential's guess (PET-MAD or PET-OMat) where that lies near the starting structure, and from the starting structure too where the guess goes far. A few collinear magnetic orders are tried wherever a moment survives, and the relaxation keeps the starting symmetry unless such an order lowers it. All this is at 0 K, for perfectly ordered crystals, without zero-point energy, spin–orbit coupling, a Hubbard U or long-range dispersion forces. Here r²SCAN relaxes each crystal first and searches its magnetic orders. B3LYP then relaxes it again on a coarser k-mesh, and its energy is corrected to the usual mesh by the change that r²SCAN shows between the two. In HSE06, where we tested it, that leaves an error of about 2 meV per atom in an insulator, and up to 20 in a metal. Where both functionals give a crystal no moments and a gap of over 0.15 eV, and r²SCAN shows that the coarser mesh displaces its structure, that is corrected in the same way."}, "values": {"volume_Å3_per_atom": 11.96, "density_g_per_cm3": 5.78, "formation_energy_eV_per_atom": -2.846, "band_gap_eV": 1.84, "least_direct_gap_eV": 1.99, "magnetic_order": "none"}, "structure": {"origin_choice": 2, "cell": {"a": 13.829, "c": 6.003}, "sites": [["Nb", "16f", 0.1146, 0.1251, 0.474], ["Nb", "16f", 0.125, 0.3852, 0.2202], ["O", "16f", 0.0132, 0.3745, -0.0056], ["O", "16f", 0.0246, 0.3752, 0.5002], ["O", "16f", 0.125, 0.0238, 0.7506], ["O", "16f", 0.1248, 0.0136, 0.2557]], "relaxed_in": "B3LYP", "starting_structure": "a measured one from the Crystallography Open Database", "before_relaxation": {"space_group": "I4_1/a", "origin_choice": 2, "cell": {"a": 13.7, "c": 5.987}, "sites": [["Nb", "16f", 0.118, 0.125, 0.483], ["Nb", "16f", 0.125, 0.383, 0.234], ["O", "16f", 0.014, 0.37, 0.001], ["O", "16f", 0.029, 0.375, 0.501], ["O", "16f", 0.124, 0.03, 0.743], ["O", "16f", 0.132, 0.016, 0.253]]}}, "measured": ["Measured at an unlisted temperature: a = 13.700 Å and c = 5.987 Å (Arkiv foer Kemi 19, 435, 1962; COD 1538349). The relaxed volume is 2.2% larger. In the measured cell, the relaxed fractional coordinates put every atom within 0.11 Å of its measured place."], "notes_on_the_results": {"notes": ["Relaxed NbO₂: space group I4_1/a, 48 atoms in the primitive cell, 11.96 Å³ per atom, 5.78 g/cm³", "Neighbours: Nb1 has 6 O at 1.93 to 2.18 Å and 1 Nb at 2.68 Å [NbO₆ octahedron, uneven bonds, angles 80 to 99°]. Nb2 has 6 O at 1.93 to 2.19 Å and 1 Nb at 2.68 Å [NbO₆ octahedron, uneven bonds, angles 79 to 98°]. O1 has 3 Nb (1 at 2.03 and 2 at 2.06 Å). O2 has 3 Nb (1 at 1.93, 1 at 2.16 and 1 at 2.18 Å). O3 has 3 Nb (1 at 1.93, 1 at 2.18 and 1 at 2.19 Å). O4 has 3 Nb (1 at 2.03, 1 at 2.06 and 1 at 2.07 Å).", "Formation energy: −2.846 eV per atom, from bcc Nb (space group Im-3m) and O₂ molecules.", "Magnetism: no moments. No lower state with moments came from a search in r²SCAN, or from a start with high spins in B3LYP.", "r²SCAN had relaxed the crystal to 11.76 Å³ per atom.", "Band gap (B3LYP): 1.84 eV, indirect, from a point near k = (0.01, 0.01, 0.55) to the zone-boundary point k = (1, 0, 0). The least direct gap is 1.99 eV, at the zone-boundary point k = (1, 0, 0). On this structure r²SCAN's gap is 0.66 eV, from a point near k = (0.01, 0.01, 0.55) to a point near k = (0.62, 0.05, 0), and its least direct gap is 0.75 eV. Here k is in the reciprocal axes of the conventional cell."]}, "run_times": {"this_calculation": ["The learned potential PET-MAD, first guess at the structure, which DFT may not use (48 atoms): 16 s on 4 vCPUs (Intel Xeon).", "r²SCAN single point, 5 runs (48 atoms): from 18 s (96 k-points) to 1.7 min (24 k-points, spin-polarised, light settings) on 16 vCPUs, summing to 3.1 min.", "r²SCAN single point, 2 runs (48 atoms): 16 s (24 k-points, light settings) and 19 s (3×3×3 k-mesh) on 4 vCPUs (AMD EPYC).", "r²SCAN relaxation (48 atoms, 45 k-points, 7 steps): 54 s on 16 vCPUs (AMD EPYC).", "B3LYP single point, 5 runs (48 atoms): from 2.4 min (24 k-points) to 8.1 min (3×3×3 k-mesh, spin-polarised) on 32 vCPUs, summing to 20 min.", "PBEsol+U single point, 2 runs (48 atoms, 3×3×3 k-mesh, spin-polarised): 44 s to 1.7 min each on 16 vCPUs (AMD EPYC).", "B3LYP relaxation (48 atoms, 3×3×3 k-mesh, 8 steps): 17 min on 32 vCPUs (Intel Xeon).", "r²SCAN single point with band energies, 3 runs (48 atoms, 45 k-points): from 22 s to 28 s (both of those: bands at 34 k-points) on 16 vCPUs (AMD EPYC), summing to 73 s.", "B3LYP single point with band energies (48 atoms, 24 k-points, bands at 3 k-points): 3.5 min on 32 vCPUs (AMD EPYC).", "Together these used 24 vCPU-hours."]}}